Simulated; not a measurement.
{"series": "Ions by the loss of NMe2 from M(NMe2), in the gas", "what_changes": "the central atom, M", "about": "These values are gathered from the members' own records, and the series may have further members that aren't given here. A pair of members is compared in the methods that have both. The methods disagree on it if two put it in opposite orders, each by more than any stated margin, and it's otherwise too close to tell if one is within that margin. Signs are counted likewise. A percentage is null where the mean size is within the margin. Agreement between methods doesn't show that they're right.", "quantities": [{"quantity": "the threshold at 0 K of dissociative attachment, with the electron on what is lost, in eV", "methods_and_checks": ["A threshold is the least energy that an electron has to bring for the parts at rest, with no barrier or resonance calculated, and a negative one means that the step gives out energy. Single points in PySCF, in a triple-zeta basis with diffuse functions (quadruple zeta for CCSD(T)), on ωB97X-D3(BJ) structures, with a shared spin–orbit shift and, unless the value is vertical, zero-point energy. A member may never have been made. Each ion has the lowest form that any start reached. Other isomers weren't searched for, and may lie lower. Thresholds of attachment aren't checked against measurements."], "members": [{"member": "e⁻ + Mg(NMe2) → Mg + NMe2⁻", "ωB97M-V": 0.56, "PBE0-D3(BJ)": 0.84, "r²SCAN-D4": 0.93, "B2GP-PLYP-D3(BJ)": 0.85, "CCSD(T)": 0.8}, {"member": "e⁻ + Ti(NMe2) → Ti + NMe2⁻", "note": "The methods disagree on the spin of Ti: the quintet is lower in r²SCAN-D4, by up to 0.37 eV. The relaxed Ti is taken as the triplet in every method. The doublet of Ti(NMe2) lies too close to its quartet to be sure of its spin.", "ωB97M-V": 2.22, "PBE0-D3(BJ)": 2.7, "r²SCAN-D4": 3.07, "B2GP-PLYP-D3(BJ)": 2.28, "CCSD(T)": 2.31}, {"member": "e⁻ + Zr(NMe2) → Zr + NMe2⁻", "note": "The methods disagree on the spin of Zr(NMe2): the quartet is lower in r²SCAN-D4, by up to 0.06 eV. The relaxed Zr(NMe2) is taken as the doublet in every method. One determinant may give only part of the spin–orbit lowering of the free Zr, so thresholds that produce it may be too high.", "ωB97M-V": 2.96, "PBE0-D3(BJ)": 3.11, "r²SCAN-D4": 3.01, "B2GP-PLYP-D3(BJ)": 3.08, "CCSD(T)": 3.12}, {"member": "e⁻ + Hf(NMe2) → Hf + NMe2⁻", "note": "One determinant may give only part of the spin–orbit lowering of the free Hf, so thresholds that produce it may be too high.", "ωB97M-V": 3.4, "PBE0-D3(BJ)": 3.48, "r²SCAN-D4": 3.44, "B2GP-PLYP-D3(BJ)": 3.57, "CCSD(T)": 3.51}, {"member": "e⁻ + V(NMe2) → V + NMe2⁻", "note": "The methods disagree on the spin of V: the sextet is lower in PBE0-D3(BJ) and r²SCAN-D4, by up to 0.53 eV. The relaxed V is taken as the quartet in every method.", "ωB97M-V": 2.31, "PBE0-D3(BJ)": 2.9, "r²SCAN-D4": 3.09, "B2GP-PLYP-D3(BJ)": 2.34, "CCSD(T)": 2.47}, {"member": "e⁻ + Nb(NMe2) → Nb + NMe2⁻", "ωB97M-V": 2.88, "PBE0-D3(BJ)": 2.98, "r²SCAN-D4": 2.94, "B2GP-PLYP-D3(BJ)": 3.12, "CCSD(T)": 3.06}, {"member": "e⁻ + Ta(NMe2) → Ta + NMe2⁻", "note": "In the reference determinant of B2GP-PLYP-D3(BJ), Ta(NMe2) is a mixture of spins (⟨S²⟩ is 2.19, against 2.00 for a pure triplet), which makes B2GP-PLYP-D3(BJ) less sure. One determinant may give only part of the spin–orbit lowering of the free Ta, so thresholds that produce it may be too high.", "ωB97M-V": 2.94, "PBE0-D3(BJ)": 3.17, "r²SCAN-D4": 3.3, "B2GP-PLYP-D3(BJ)": 3.15, "CCSD(T)": 3.05}, {"member": "e⁻ + Mo(NMe2) → Mo + NMe2⁻", "ωB97M-V": 1.71, "PBE0-D3(BJ)": 1.71, "r²SCAN-D4": 1.66, "B2GP-PLYP-D3(BJ)": 1.87, "CCSD(T)": 1.73}, {"member": "e⁻ + W(NMe2) → W + NMe2⁻", "note": "The spin–orbit shift, which is only rough for a transition metal's ions, is 0.30 eV for this value. The quintet of W lies too close to its septet to be sure of its spin.", "ωB97M-V": 3.13, "PBE0-D3(BJ)": 2.74, "r²SCAN-D4": 2.61, "B2GP-PLYP-D3(BJ)": 3.3, "CCSD(T)": 3.06}, {"member": "e⁻ + Re(NMe2) → Re + NMe2⁻", "ωB97M-V": 1.71, "PBE0-D3(BJ)": 1.9, "r²SCAN-D4": 2.0, "B2GP-PLYP-D3(BJ)": 1.87, "CCSD(T)": 1.61}, {"member": "e⁻ + Ru(NMe2) → Ru + NMe2⁻", "note": "One determinant may give only part of the spin–orbit lowering of the free Ru, so thresholds that produce it may be too high.", "ωB97M-V": 1.86, "PBE0-D3(BJ)": 1.79, "r²SCAN-D4": 1.9, "B2GP-PLYP-D3(BJ)": 1.83, "CCSD(T)": 1.79}, {"member": "e⁻ + Co(NMe2) → Co + NMe2⁻", "note": "The methods disagree on the spin of Co(NMe2): the quintet is lower in B2GP-PLYP-D3(BJ), by up to 0.04 eV. The relaxed Co(NMe2) is taken as the triplet in every method. In ωB97M-V, Co(NMe2) is a mixture of spins (⟨S²⟩ is 2.20, against 2.00 for a pure triplet), and no energy is corrected for that. Its own record has more doubts.", "ωB97M-V": 1.96, "PBE0-D3(BJ)": 1.79, "r²SCAN-D4": 1.88, "B2GP-PLYP-D3(BJ)": 1.37, "CCSD(T)": 2.11}, {"member": "e⁻ + Rh(NMe2) → Rh + NMe2⁻", "note": "The doublet of Rh lies too close to its quartet to be sure of its spin. One determinant may give only part of the spin–orbit lowering of the free Rh, so thresholds that produce it may be too high.", "ωB97M-V": 1.84, "PBE0-D3(BJ)": 1.73, "r²SCAN-D4": 1.84, "B2GP-PLYP-D3(BJ)": 1.74, "CCSD(T)": 1.75}, {"member": "e⁻ + Ir(NMe2) → Ir + NMe2⁻", "ωB97M-V": 2.27, "PBE0-D3(BJ)": 2.32, "r²SCAN-D4": 2.53, "B2GP-PLYP-D3(BJ)": 2.48, "CCSD(T)": 2.38}, {"member": "e⁻ + Ni(NMe2) → Ni + NMe2⁻", "note": "The double hybrid lies 0.82 eV outside the other functionals' range for this value. Either side may be wrong, as where one determinant describes a species badly. In the reference determinant of CCSD(T), Ni(NMe2) is a mixture of spins (⟨S²⟩ is 1.38, against 0.75 for a pure doublet), which makes CCSD(T) and B2GP-PLYP-D3(BJ) less sure. Its own record has more doubts.", "ωB97M-V": 1.78, "PBE0-D3(BJ)": 1.68, "r²SCAN-D4": 1.95, "B2GP-PLYP-D3(BJ)": 0.86, "CCSD(T)": 1.93}, {"member": "e⁻ + Cu(NMe2) → Cu + NMe2⁻", "ωB97M-V": 1.4, "PBE0-D3(BJ)": 1.3, "r²SCAN-D4": 1.5, "B2GP-PLYP-D3(BJ)": 1.46, "CCSD(T)": 1.59}, {"member": "e⁻ + Zn(NMe2) → Zn + NMe2⁻", "ωB97M-V": -0.14, "PBE0-D3(BJ)": -0.03, "r²SCAN-D4": 0.03, "B2GP-PLYP-D3(BJ)": -0.03, "CCSD(T)": 0.01}, {"member": "e⁻ + B(NMe2) → B + NMe2⁻", "ωB97M-V": 4.79, "PBE0-D3(BJ)": 4.7, "r²SCAN-D4": 4.57, "B2GP-PLYP-D3(BJ)": 4.68, "CCSD(T)": 4.62}, {"member": "e⁻ + Al(NMe2) → Al + NMe2⁻", "ωB97M-V": 3.34, "PBE0-D3(BJ)": 3.2, "r²SCAN-D4": 3.13, "B2GP-PLYP-D3(BJ)": 3.31, "CCSD(T)": 3.3}, {"member": "e⁻ + Ga(NMe2) → Ga + NMe2⁻", "ωB97M-V": 2.6, "PBE0-D3(BJ)": 2.61, "r²SCAN-D4": 2.58, "B2GP-PLYP-D3(BJ)": 2.74, "CCSD(T)": 2.67}, {"member": "e⁻ + In(NMe2) → In + NMe2⁻", "ωB97M-V": 1.95, "PBE0-D3(BJ)": 1.96, "r²SCAN-D4": 1.92, "B2GP-PLYP-D3(BJ)": 2.1, "CCSD(T)": 2.02}, {"member": "e⁻ + Si(NMe2) → Si + NMe2⁻", "ωB97M-V": 3.47, "PBE0-D3(BJ)": 3.46, "r²SCAN-D4": 3.4, "B2GP-PLYP-D3(BJ)": 3.47, "CCSD(T)": 3.43}, {"member": "e⁻ + Ge(NMe2) → Ge + NMe2⁻", "note": "One determinant may give only part of the spin–orbit lowering of the free Ge, so thresholds that produce it may be too high.", "ωB97M-V": 2.67, "PBE0-D3(BJ)": 2.73, "r²SCAN-D4": 2.73, "B2GP-PLYP-D3(BJ)": 2.81, "CCSD(T)": 2.72}, {"member": "e⁻ + Sn(NMe2) → Sn + NMe2⁻", "note": "One determinant may give only part of the spin–orbit lowering of the free Sn, so thresholds that produce it may be too high.", "ωB97M-V": 2.0, "PBE0-D3(BJ)": 2.05, "r²SCAN-D4": 2.04, "B2GP-PLYP-D3(BJ)": 2.15, "CCSD(T)": 2.07}, {"member": "e⁻ + P(NMe2) → P + NMe2⁻", "note": "In the reference determinant of CCSD(T), P(NMe2) is a mixture of spins (⟨S²⟩ is 0.63, against 0.00 for a pure singlet), which makes CCSD(T) less sure.", "ωB97M-V": 2.53, "PBE0-D3(BJ)": 2.41, "r²SCAN-D4": 2.27, "B2GP-PLYP-D3(BJ)": 2.32, "CCSD(T)": 2.26}, {"member": "e⁻ + As(NMe2) → As + NMe2⁻", "note": "The singlet of As(NMe2) lies too close to its triplet to be sure of its spin.", "ωB97M-V": 1.73, "PBE0-D3(BJ)": 1.8, "r²SCAN-D4": 1.75, "B2GP-PLYP-D3(BJ)": 1.76, "CCSD(T)": 1.59}, {"member": "e⁻ + Sb(NMe2) → Sb + NMe2⁻", "note": "The singlet of Sb(NMe2) lies too close to its triplet to be sure of its spin.", "ωB97M-V": 1.41, "PBE0-D3(BJ)": 1.46, "r²SCAN-D4": 1.38, "B2GP-PLYP-D3(BJ)": 1.44, "CCSD(T)": 1.29}, {"member": "e⁻ + Bi(NMe2) → Bi + NMe2⁻", "note": "The singlet of Bi(NMe2) lies too close to its triplet to be sure of its spin.", "ωB97M-V": 1.09, "PBE0-D3(BJ)": 1.14, "r²SCAN-D4": 1.04, "B2GP-PLYP-D3(BJ)": 1.15, "CCSD(T)": 0.95}, {"member": "e⁻ + Se(NMe2) → Se + NMe2⁻", "ωB97M-V": 1.99, "PBE0-D3(BJ)": 2.12, "r²SCAN-D4": 2.06, "B2GP-PLYP-D3(BJ)": 2.03, "CCSD(T)": 1.93}, {"member": "e⁻ + Te(NMe2) → Te + NMe2⁻", "ωB97M-V": 1.37, "PBE0-D3(BJ)": 1.49, "r²SCAN-D4": 1.39, "B2GP-PLYP-D3(BJ)": 1.44, "CCSD(T)": 1.34}], "agreement": {"margin": 0.05, "all methods": {"on_each_member's_sign": {"agree": 29, "disagree": 0, "too_close_to_tell": 1}, "on_each_pair's_order": {"agree": 360, "disagree": 53, "too_close_to_tell": 22}}, "PBE0-D3(BJ) against ωB97M-V": {"on_each_member's_sign": {"agree": 29, "disagree": 0, "too_close_to_tell": 1}, "on_each_pair's_order": {"agree": 393, "disagree": 14, "too_close_to_tell": 28}, "mean_difference": 0.0503, "mean_absolute_difference_as_percent_of_the_mean_size": 6.2, "mean_absolute_difference_in_changes_between_members_as_percent_of_their_mean_size": 19.0}, "r²SCAN-D4 against ωB97M-V": {"on_each_member's_sign": {"agree": 29, "disagree": 0, "too_close_to_tell": 1}, "on_each_pair's_order": {"agree": 382, "disagree": 24, "too_close_to_tell": 29}, "mean_difference": 0.0737, "mean_absolute_difference_as_percent_of_the_mean_size": 8.0, "mean_absolute_difference_in_changes_between_members_as_percent_of_their_mean_size": 26.2}, "B2GP-PLYP-D3(BJ) against ωB97M-V": {"on_each_member's_sign": {"agree": 29, "disagree": 0, "too_close_to_tell": 1}, "on_each_pair's_order": {"agree": 391, "disagree": 18, "too_close_to_tell": 26}, "mean_difference": 0.027, "mean_absolute_difference_as_percent_of_the_mean_size": 7.3, "mean_absolute_difference_in_changes_between_members_as_percent_of_their_mean_size": 20.7}, "CCSD(T) against ωB97M-V": {"on_each_member's_sign": {"agree": 29, "disagree": 0, "too_close_to_tell": 1}, "on_each_pair's_order": {"agree": 403, "disagree": 6, "too_close_to_tell": 26}, "mean_difference": 0.0247, "mean_absolute_difference_as_percent_of_the_mean_size": 5.2, "mean_absolute_difference_in_changes_between_members_as_percent_of_their_mean_size": 14.0}}}, {"quantity": "the threshold at 0 K of dissociative ionisation, in eV", "methods_and_checks": ["A threshold is the least energy that an electron has to bring for the parts at rest, with no barrier or resonance calculated, and a negative one means that the step gives out energy. Single points in PySCF, in a triple-zeta basis with diffuse functions (quadruple zeta for CCSD(T)), on ωB97X-D3(BJ) structures, with a shared spin–orbit shift and, unless the value is vertical, zero-point energy. A member may never have been made. Each ion has the lowest form that any start reached. Other isomers weren't searched for, and may lie lower. The check that follows covers only the members that are marked as within it. On 16 measured thresholds of dissociative ionisation (of halomethanes, three hydrides and three carbonyls), ωB97M-V is off by a mean of 0.25 eV (2.1%), which passes the limit of 3% that was set beforehand, as do its trends."], "members": [{"member": "e⁻ + Mg(NMe2) → Mg⁺ + NMe2 + 2 e⁻", "ωB97M-V": 8.72, "PBE0-D3(BJ)": 8.8, "r²SCAN-D4": 8.71, "B2GP-PLYP-D3(BJ)": 8.85, "CCSD(T)": 8.93}, {"member": "e⁻ + Ti(NMe2) → Ti⁺ + NMe2 + 2 e⁻", "note": "ωB97M-V is 0.62 eV from CCSD(T) for this value, so the main value is unsure. The doublet of Ti(NMe2) lies too close to its quartet to be sure of its spin.", "ωB97M-V": 9.28, "PBE0-D3(BJ)": 9.52, "r²SCAN-D4": 9.59, "B2GP-PLYP-D3(BJ)": 9.56, "CCSD(T)": 9.9}, {"member": "e⁻ + Zr(NMe2) → Zr⁺ + NMe2 + 2 e⁻", "note": "The methods disagree on the spin of Zr(NMe2): the quartet is lower in r²SCAN-D4, by up to 0.06 eV. The relaxed Zr(NMe2) is taken as the doublet in every method. One determinant may give only part of the spin–orbit lowering of the free Zr⁺, so thresholds that produce it may be too high.", "ωB97M-V": 9.98, "PBE0-D3(BJ)": 9.83, "r²SCAN-D4": 9.77, "B2GP-PLYP-D3(BJ)": 10.06, "CCSD(T)": 10.25}, {"member": "e⁻ + Hf(NMe2) → Hf⁺ + NMe2 + 2 e⁻", "note": "In ωB97M-V, Hf⁺ is a mixture of spins (⟨S²⟩ is 0.91, against 0.75 for a pure doublet), and no energy is corrected for that. One determinant may give only part of the spin–orbit lowering of the free Hf⁺, so thresholds that produce it may be too high.", "ωB97M-V": 10.33, "PBE0-D3(BJ)": 10.45, "r²SCAN-D4": 10.39, "B2GP-PLYP-D3(BJ)": 10.53, "CCSD(T)": 10.45}, {"member": "e⁻ + V(NMe2) → V⁺ + NMe2 + 2 e⁻", "note": "ωB97M-V is 0.44 eV from CCSD(T) for this value, so the main value is unsure.", "ωB97M-V": 9.41, "PBE0-D3(BJ)": 9.67, "r²SCAN-D4": 9.87, "B2GP-PLYP-D3(BJ)": 9.48, "CCSD(T)": 9.84}, {"member": "e⁻ + Nb(NMe2) → Nb⁺ + NMe2 + 2 e⁻", "note": "ωB97M-V is 0.40 eV from CCSD(T) for this value, so the main value is unsure. One determinant may give only part of the spin–orbit lowering of the free Nb⁺, so thresholds that produce it may be too high.", "ωB97M-V": 9.93, "PBE0-D3(BJ)": 10.25, "r²SCAN-D4": 10.41, "B2GP-PLYP-D3(BJ)": 10.25, "CCSD(T)": 10.33}, {"member": "e⁻ + Ta(NMe2) → Ta⁺ + NMe2 + 2 e⁻", "note": "In the reference determinant of B2GP-PLYP-D3(BJ), Ta(NMe2) is a mixture of spins (⟨S²⟩ is 2.19, against 2.00 for a pure triplet), which makes B2GP-PLYP-D3(BJ) less sure. One determinant may give only part of the spin–orbit lowering of the free Ta⁺, so thresholds that produce it may be too high.", "ωB97M-V": 11.12, "PBE0-D3(BJ)": 10.97, "r²SCAN-D4": 10.95, "B2GP-PLYP-D3(BJ)": 11.23, "CCSD(T)": 11.2}, {"member": "e⁻ + Mo(NMe2) → Mo⁺ + NMe2 + 2 e⁻", "ωB97M-V": 9.09, "PBE0-D3(BJ)": 9.31, "r²SCAN-D4": 9.54, "B2GP-PLYP-D3(BJ)": 9.3, "CCSD(T)": 9.32}, {"member": "e⁻ + W(NMe2) → W⁺ + NMe2 + 2 e⁻", "ωB97M-V": 11.17, "PBE0-D3(BJ)": 10.95, "r²SCAN-D4": 10.93, "B2GP-PLYP-D3(BJ)": 11.29, "CCSD(T)": 11.21}, {"member": "e⁻ + Re(NMe2) → Re⁺ + NMe2 + 2 e⁻", "ωB97M-V": 10.14, "PBE0-D3(BJ)": 9.81, "r²SCAN-D4": 9.75, "B2GP-PLYP-D3(BJ)": 10.17, "CCSD(T)": 9.83}, {"member": "e⁻ + Ru(NMe2) → Ru⁺ + NMe2 + 2 e⁻", "note": "One determinant may give only part of the spin–orbit lowering of the free Ru⁺, so thresholds that produce it may be too high.", "ωB97M-V": 9.21, "PBE0-D3(BJ)": 9.5, "r²SCAN-D4": 9.81, "B2GP-PLYP-D3(BJ)": 9.45, "CCSD(T)": 9.51}, {"member": "e⁻ + Co(NMe2) → Co⁺ + NMe2 + 2 e⁻", "note": "The methods disagree on the spin of Co(NMe2): the quintet is lower in B2GP-PLYP-D3(BJ), by up to 0.04 eV. The relaxed Co(NMe2) is taken as the triplet in every method. In ωB97M-V, Co(NMe2) is a mixture of spins (⟨S²⟩ is 2.20, against 2.00 for a pure triplet), and no energy is corrected for that. Its own record has more doubts.", "ωB97M-V": 9.67, "PBE0-D3(BJ)": 9.81, "r²SCAN-D4": 10.26, "B2GP-PLYP-D3(BJ)": 9.26, "CCSD(T)": 10.02}, {"member": "e⁻ + Rh(NMe2) → Rh⁺ + NMe2 + 2 e⁻", "note": "One determinant may give only part of the spin–orbit lowering of the free Rh⁺, so thresholds that produce it may be too high.", "ωB97M-V": 9.41, "PBE0-D3(BJ)": 9.65, "r²SCAN-D4": 9.95, "B2GP-PLYP-D3(BJ)": 9.6, "CCSD(T)": 9.7}, {"member": "e⁻ + Ir(NMe2) → Ir⁺ + NMe2 + 2 e⁻", "note": "The methods disagree on the spin of Ir⁺: the triplet is lower in ωB97M-V, by up to 0.13 eV. The relaxed Ir⁺ is taken as the quintet in every method. CCSD(T) is unsure, since its triples move it by 0.61 eV for this value.", "ωB97M-V": 11.6, "PBE0-D3(BJ)": 11.58, "r²SCAN-D4": 11.78, "B2GP-PLYP-D3(BJ)": 11.75, "CCSD(T)": 11.56}, {"member": "e⁻ + Ni(NMe2) → Ni⁺ + NMe2 + 2 e⁻", "note": "The double hybrid lies 0.77 eV outside the other functionals' range for this value. Either side may be wrong, as where one determinant describes a species badly. In the reference determinant of CCSD(T), Ni(NMe2) is a mixture of spins (⟨S²⟩ is 1.38, against 0.75 for a pure doublet), which makes CCSD(T) and B2GP-PLYP-D3(BJ) less sure. Its own record has more doubts.", "ωB97M-V": 9.75, "PBE0-D3(BJ)": 9.91, "r²SCAN-D4": 10.63, "B2GP-PLYP-D3(BJ)": 8.97, "CCSD(T)": 10.03}, {"member": "e⁻ + Cu(NMe2) → Cu⁺ + NMe2 + 2 e⁻", "ωB97M-V": 9.56, "PBE0-D3(BJ)": 9.69, "r²SCAN-D4": 10.17, "B2GP-PLYP-D3(BJ)": 9.76, "CCSD(T)": 9.84}, {"member": "e⁻ + Zn(NMe2) → Zn⁺ + NMe2 + 2 e⁻", "ωB97M-V": 9.76, "PBE0-D3(BJ)": 9.66, "r²SCAN-D4": 9.86, "B2GP-PLYP-D3(BJ)": 9.72, "CCSD(T)": 9.9}, {"member": "e⁻ + B(NMe2) → B⁺ + NMe2 + 2 e⁻", "ωB97M-V": 13.5, "PBE0-D3(BJ)": 13.75, "r²SCAN-D4": 13.73, "B2GP-PLYP-D3(BJ)": 13.6, "CCSD(T)": 13.37}, {"member": "e⁻ + Al(NMe2) → Al⁺ + NMe2 + 2 e⁻", "ωB97M-V": 9.46, "PBE0-D3(BJ)": 9.68, "r²SCAN-D4": 9.69, "B2GP-PLYP-D3(BJ)": 9.66, "CCSD(T)": 9.77}, {"member": "e⁻ + Ga(NMe2) → Ga⁺ + NMe2 + 2 e⁻", "ωB97M-V": 8.98, "PBE0-D3(BJ)": 9.04, "r²SCAN-D4": 9.14, "B2GP-PLYP-D3(BJ)": 9.15, "CCSD(T)": 9.16}, {"member": "e⁻ + In(NMe2) → In⁺ + NMe2 + 2 e⁻", "ωB97M-V": 8.18, "PBE0-D3(BJ)": 8.18, "r²SCAN-D4": 8.24, "B2GP-PLYP-D3(BJ)": 8.29, "CCSD(T)": 8.28}, {"member": "e⁻ + Si(NMe2) → Si⁺ + NMe2 + 2 e⁻", "ωB97M-V": 11.83, "PBE0-D3(BJ)": 12.06, "r²SCAN-D4": 12.09, "B2GP-PLYP-D3(BJ)": 11.94, "CCSD(T)": 12.06}, {"member": "e⁻ + Ge(NMe2) → Ge⁺ + NMe2 + 2 e⁻", "ωB97M-V": 10.79, "PBE0-D3(BJ)": 10.96, "r²SCAN-D4": 11.08, "B2GP-PLYP-D3(BJ)": 10.99, "CCSD(T)": 11.03}, {"member": "e⁻ + Sn(NMe2) → Sn⁺ + NMe2 + 2 e⁻", "ωB97M-V": 9.51, "PBE0-D3(BJ)": 9.6, "r²SCAN-D4": 9.69, "B2GP-PLYP-D3(BJ)": 9.67, "CCSD(T)": 9.71}, {"member": "e⁻ + P(NMe2) → P⁺ + NMe2 + 2 e⁻", "note": "In the reference determinant of CCSD(T), P(NMe2) is a mixture of spins (⟨S²⟩ is 0.63, against 0.00 for a pure singlet), which makes CCSD(T) less sure.", "ωB97M-V": 13.25, "PBE0-D3(BJ)": 13.32, "r²SCAN-D4": 13.28, "B2GP-PLYP-D3(BJ)": 13.13, "CCSD(T)": 13.26}, {"member": "e⁻ + As(NMe2) → As⁺ + NMe2 + 2 e⁻", "note": "The singlet of As(NMe2) lies too close to its triplet to be sure of its spin. One determinant may give only part of the spin–orbit lowering of the free As⁺, so thresholds that produce it may be too high.", "ωB97M-V": 11.81, "PBE0-D3(BJ)": 12.02, "r²SCAN-D4": 12.12, "B2GP-PLYP-D3(BJ)": 11.9, "CCSD(T)": 11.9}, {"member": "e⁻ + Sb(NMe2) → Sb⁺ + NMe2 + 2 e⁻", "note": "The singlet of Sb(NMe2) lies too close to its triplet to be sure of its spin. One determinant may give only part of the spin–orbit lowering of the free Sb⁺, so thresholds that produce it may be too high.", "ωB97M-V": 10.46, "PBE0-D3(BJ)": 10.59, "r²SCAN-D4": 10.64, "B2GP-PLYP-D3(BJ)": 10.51, "CCSD(T)": 10.5}, {"member": "e⁻ + Bi(NMe2) → Bi⁺ + NMe2 + 2 e⁻", "note": "The singlet of Bi(NMe2) lies too close to its triplet to be sure of its spin. One determinant may give only part of the spin–orbit lowering of the free Bi⁺, so thresholds that produce it may be too high.", "ωB97M-V": 8.78, "PBE0-D3(BJ)": 8.9, "r²SCAN-D4": 8.92, "B2GP-PLYP-D3(BJ)": 8.84, "CCSD(T)": 8.77}, {"member": "e⁻ + Se(NMe2) → Se⁺ + NMe2 + 2 e⁻", "ωB97M-V": 12.16, "PBE0-D3(BJ)": 12.24, "r²SCAN-D4": 12.24, "B2GP-PLYP-D3(BJ)": 12.12, "CCSD(T)": 12.04}, {"member": "e⁻ + Te(NMe2) → Te⁺ + NMe2 + 2 e⁻", "ωB97M-V": 10.83, "PBE0-D3(BJ)": 10.87, "r²SCAN-D4": 10.81, "B2GP-PLYP-D3(BJ)": 10.8, "CCSD(T)": 10.71}], "agreement": {"margin": 0.05, "all methods": {"on_each_member's_sign": {"agree": 30, "disagree": 0}, "on_each_pair's_order": {"agree": 358, "disagree": 55, "too_close_to_tell": 22}}, "PBE0-D3(BJ) against ωB97M-V": {"on_each_member's_sign": {"agree": 30, "disagree": 0}, "on_each_pair's_order": {"agree": 406, "disagree": 5, "too_close_to_tell": 24}, "mean_difference": 0.0967, "mean_absolute_difference_as_percent_of_the_mean_size": 1.6, "mean_absolute_difference_in_changes_between_members_as_percent_of_their_mean_size": 11.9}, "r²SCAN-D4 against ωB97M-V": {"on_each_member's_sign": {"agree": 30, "disagree": 0}, "on_each_pair's_order": {"agree": 392, "disagree": 26, "too_close_to_tell": 17}, "mean_difference": 0.212, "mean_absolute_difference_as_percent_of_the_mean_size": 2.7, "mean_absolute_difference_in_changes_between_members_as_percent_of_their_mean_size": 22.1}, "B2GP-PLYP-D3(BJ) against ωB97M-V": {"on_each_member's_sign": {"agree": 30, "disagree": 0}, "on_each_pair's_order": {"agree": 399, "disagree": 19, "too_close_to_tell": 17}, "mean_difference": 0.072, "mean_absolute_difference_as_percent_of_the_mean_size": 1.6, "mean_absolute_difference_in_changes_between_members_as_percent_of_their_mean_size": 13.2}, "CCSD(T) against ωB97M-V": {"on_each_member's_sign": {"agree": 30, "disagree": 0}, "on_each_pair's_order": {"agree": 403, "disagree": 14, "too_close_to_tell": 18}, "mean_difference": 0.157, "mean_absolute_difference_as_percent_of_the_mean_size": 2.0, "mean_absolute_difference_in_changes_between_members_as_percent_of_their_mean_size": 15.0}}}, {"quantity": "the threshold at 0 K of dissociative attachment, with the electron on what remains, in eV", "methods_and_checks": ["A threshold is the least energy that an electron has to bring for the parts at rest, with no barrier or resonance calculated, and a negative one means that the step gives out energy. Single points in PySCF, in a triple-zeta basis with diffuse functions (quadruple zeta for CCSD(T)), on ωB97X-D3(BJ) structures, with a shared spin–orbit shift and, unless the value is vertical, zero-point energy. A member may never have been made. Each ion has the lowest form that any start reached. Other isomers weren't searched for, and may lie lower. Thresholds of attachment aren't checked against measurements."], "members": [{"member": "e⁻ + Ti(NMe2) → Ti⁻ + NMe2", "note": "The doublet of Ti(NMe2) lies too close to its quartet to be sure of its spin.", "ωB97M-V": 2.63, "PBE0-D3(BJ)": 2.71, "r²SCAN-D4": 2.64, "B2GP-PLYP-D3(BJ)": 2.86, "CCSD(T)": 2.92}, {"member": "e⁻ + Zr(NMe2) → Zr⁻ + NMe2", "note": "The methods disagree on the spin of Zr(NMe2): the quartet is lower in r²SCAN-D4, by up to 0.06 eV. The relaxed Zr(NMe2) is taken as the doublet in every method. One determinant may give only part of the spin–orbit lowering of the free Zr⁻, so thresholds that produce it may be too high.", "ωB97M-V": 3.13, "PBE0-D3(BJ)": 2.9, "r²SCAN-D4": 2.74, "B2GP-PLYP-D3(BJ)": 3.35, "CCSD(T)": 3.32}, {"member": "e⁻ + V(NMe2) → V⁻ + NMe2", "ωB97M-V": 2.33, "PBE0-D3(BJ)": 2.51, "r²SCAN-D4": 2.58, "B2GP-PLYP-D3(BJ)": 2.48, "CCSD(T)": 2.61}, {"member": "e⁻ + Nb(NMe2) → Nb⁻ + NMe2", "note": "One determinant may give only part of the spin–orbit lowering of the free Nb⁻, so thresholds that produce it may be too high.", "ωB97M-V": 2.65, "PBE0-D3(BJ)": 2.88, "r²SCAN-D4": 2.87, "B2GP-PLYP-D3(BJ)": 2.9, "CCSD(T)": 2.72}, {"member": "e⁻ + Ta(NMe2) → Ta⁻ + NMe2", "note": "In the reference determinant of B2GP-PLYP-D3(BJ), Ta(NMe2) is a mixture of spins (⟨S²⟩ is 2.19, against 2.00 for a pure triplet), which makes B2GP-PLYP-D3(BJ) less sure. One determinant may give only part of the spin–orbit lowering of the free Ta⁻, so thresholds that produce it may be too high.", "ωB97M-V": 3.63, "PBE0-D3(BJ)": 3.43, "r²SCAN-D4": 3.48, "B2GP-PLYP-D3(BJ)": 3.82, "CCSD(T)": 3.58}, {"member": "e⁻ + Mo(NMe2) → Mo⁻ + NMe2", "ωB97M-V": 1.56, "PBE0-D3(BJ)": 1.76, "r²SCAN-D4": 1.74, "B2GP-PLYP-D3(BJ)": 1.76, "CCSD(T)": 1.54}, {"member": "e⁻ + W(NMe2) → W⁻ + NMe2", "ωB97M-V": 2.54, "PBE0-D3(BJ)": 2.38, "r²SCAN-D4": 2.31, "B2GP-PLYP-D3(BJ)": 2.76, "CCSD(T)": 2.47}, {"member": "e⁻ + Ru(NMe2) → Ru⁻ + NMe2", "note": "One determinant may give only part of the spin–orbit lowering of the free Ru⁻, so thresholds that produce it may be too high.", "ωB97M-V": 1.38, "PBE0-D3(BJ)": 1.42, "r²SCAN-D4": 1.46, "B2GP-PLYP-D3(BJ)": 1.44, "CCSD(T)": 1.27}, {"member": "e⁻ + Co(NMe2) → Co⁻ + NMe2", "note": "The methods disagree on the spin of Co(NMe2): the quintet is lower in B2GP-PLYP-D3(BJ), by up to 0.04 eV. The relaxed Co(NMe2) is taken as the triplet in every method. In ωB97M-V, Co(NMe2) is a mixture of spins (⟨S²⟩ is 2.20, against 2.00 for a pure triplet), and no energy is corrected for that. Its own record has more doubts.", "ωB97M-V": 1.42, "PBE0-D3(BJ)": 1.31, "r²SCAN-D4": 1.37, "B2GP-PLYP-D3(BJ)": 0.97, "CCSD(T)": 1.56}, {"member": "e⁻ + Rh(NMe2) → Rh⁻ + NMe2", "note": "One determinant may give only part of the spin–orbit lowering of the free Rh⁻, so thresholds that produce it may be too high.", "ωB97M-V": 1.3, "PBE0-D3(BJ)": 1.21, "r²SCAN-D4": 1.24, "B2GP-PLYP-D3(BJ)": 1.23, "CCSD(T)": 1.12}, {"member": "e⁻ + Ir(NMe2) → Ir⁻ + NMe2", "ωB97M-V": 1.34, "PBE0-D3(BJ)": 1.31, "r²SCAN-D4": 1.34, "B2GP-PLYP-D3(BJ)": 1.44, "CCSD(T)": 1.23}, {"member": "e⁻ + Ni(NMe2) → Ni⁻ + NMe2", "note": "The double hybrid lies 0.75 eV outside the other functionals' range for this value. Either side may be wrong, as where one determinant describes a species badly. In the reference determinant of CCSD(T), Ni(NMe2) is a mixture of spins (⟨S²⟩ is 1.38, against 0.75 for a pure doublet), which makes CCSD(T) and B2GP-PLYP-D3(BJ) less sure. Its own record has more doubts.", "ωB97M-V": 1.18, "PBE0-D3(BJ)": 1.08, "r²SCAN-D4": 1.37, "B2GP-PLYP-D3(BJ)": 0.33, "CCSD(T)": 1.26}, {"member": "e⁻ + Cu(NMe2) → Cu⁻ + NMe2", "ωB97M-V": 0.77, "PBE0-D3(BJ)": 0.61, "r²SCAN-D4": 0.65, "B2GP-PLYP-D3(BJ)": 0.86, "CCSD(T)": 0.86}, {"member": "e⁻ + B(NMe2) → B⁻ + NMe2", "ωB97M-V": 4.93, "PBE0-D3(BJ)": 4.64, "r²SCAN-D4": 4.4, "B2GP-PLYP-D3(BJ)": 4.91, "CCSD(T)": 4.88}, {"member": "e⁻ + Al(NMe2) → Al⁻ + NMe2", "ωB97M-V": 3.48, "PBE0-D3(BJ)": 3.09, "r²SCAN-D4": 2.95, "B2GP-PLYP-D3(BJ)": 3.47, "CCSD(T)": 3.37}, {"member": "e⁻ + Ga(NMe2) → Ga⁻ + NMe2", "note": "One determinant may give only part of the spin–orbit lowering of the free Ga⁻, so thresholds that produce it may be too high.", "ωB97M-V": 2.89, "PBE0-D3(BJ)": 2.67, "r²SCAN-D4": 2.56, "B2GP-PLYP-D3(BJ)": 3.03, "CCSD(T)": 2.93}, {"member": "e⁻ + In(NMe2) → In⁻ + NMe2", "note": "One determinant may give only part of the spin–orbit lowering of the free In⁻, so thresholds that produce it may be too high.", "ωB97M-V": 2.18, "PBE0-D3(BJ)": 1.98, "r²SCAN-D4": 1.87, "B2GP-PLYP-D3(BJ)": 2.33, "CCSD(T)": 2.23}, {"member": "e⁻ + Si(NMe2) → Si⁻ + NMe2", "ωB97M-V": 2.66, "PBE0-D3(BJ)": 2.42, "r²SCAN-D4": 2.27, "B2GP-PLYP-D3(BJ)": 2.68, "CCSD(T)": 2.54}, {"member": "e⁻ + Ge(NMe2) → Ge⁻ + NMe2", "ωB97M-V": 1.98, "PBE0-D3(BJ)": 1.82, "r²SCAN-D4": 1.69, "B2GP-PLYP-D3(BJ)": 2.11, "CCSD(T)": 1.96}, {"member": "e⁻ + Sn(NMe2) → Sn⁻ + NMe2", "ωB97M-V": 1.36, "PBE0-D3(BJ)": 1.2, "r²SCAN-D4": 1.08, "B2GP-PLYP-D3(BJ)": 1.49, "CCSD(T)": 1.34}, {"member": "e⁻ + P(NMe2) → P⁻ + NMe2", "note": "In the reference determinant of CCSD(T), P(NMe2) is a mixture of spins (⟨S²⟩ is 0.63, against 0.00 for a pure singlet), which makes CCSD(T) less sure.", "ωB97M-V": 2.22, "PBE0-D3(BJ)": 2.04, "r²SCAN-D4": 1.9, "B2GP-PLYP-D3(BJ)": 2.12, "CCSD(T)": 2.09}, {"member": "e⁻ + As(NMe2) → As⁻ + NMe2", "note": "The singlet of As(NMe2) lies too close to its triplet to be sure of its spin.", "ωB97M-V": 1.4, "PBE0-D3(BJ)": 1.41, "r²SCAN-D4": 1.3, "B2GP-PLYP-D3(BJ)": 1.51, "CCSD(T)": 1.39}, {"member": "e⁻ + Sb(NMe2) → Sb⁻ + NMe2", "note": "The singlet of Sb(NMe2) lies too close to its triplet to be sure of its spin.", "ωB97M-V": 0.81, "PBE0-D3(BJ)": 0.8, "r²SCAN-D4": 0.7, "B2GP-PLYP-D3(BJ)": 0.94, "CCSD(T)": 0.82}, {"member": "e⁻ + Bi(NMe2) → Bi⁻ + NMe2", "note": "The singlet of Bi(NMe2) lies too close to its triplet to be sure of its spin.", "ωB97M-V": 0.42, "PBE0-D3(BJ)": 0.42, "r²SCAN-D4": 0.32, "B2GP-PLYP-D3(BJ)": 0.57, "CCSD(T)": 0.43}, {"member": "e⁻ + Se(NMe2) → Se⁻ + NMe2", "ωB97M-V": 0.47, "PBE0-D3(BJ)": 0.52, "r²SCAN-D4": 0.41, "B2GP-PLYP-D3(BJ)": 0.56, "CCSD(T)": 0.49}, {"member": "e⁻ + Te(NMe2) → Te⁻ + NMe2", "ωB97M-V": -0.07, "PBE0-D3(BJ)": -0.03, "r²SCAN-D4": -0.15, "B2GP-PLYP-D3(BJ)": 0.07, "CCSD(T)": -0.02}], "agreement": {"margin": 0.05, "all methods": {"on_each_member's_sign": {"agree": 25, "disagree": 1}, "on_each_pair's_order": {"agree": 284, "disagree": 24, "too_close_to_tell": 17}}, "PBE0-D3(BJ) against ωB97M-V": {"on_each_member's_sign": {"agree": 25, "disagree": 0, "too_close_to_tell": 1}, "on_each_pair's_order": {"agree": 303, "disagree": 3, "too_close_to_tell": 19}, "mean_difference": -0.0808, "mean_absolute_difference_as_percent_of_the_mean_size": 7.4, "mean_absolute_difference_in_changes_between_members_as_percent_of_their_mean_size": 13.9}, "r²SCAN-D4 against ωB97M-V": {"on_each_member's_sign": {"agree": 26, "disagree": 0}, "on_each_pair's_order": {"agree": 295, "disagree": 9, "too_close_to_tell": 21}, "mean_difference": -0.135, "mean_absolute_difference_as_percent_of_the_mean_size": 10.6, "mean_absolute_difference_in_changes_between_members_as_percent_of_their_mean_size": 19.5}, "B2GP-PLYP-D3(BJ) against ωB97M-V": {"on_each_member's_sign": {"agree": 25, "disagree": 1}, "on_each_pair's_order": {"agree": 301, "disagree": 8, "too_close_to_tell": 16}, "mean_difference": 0.0538, "mean_absolute_difference_as_percent_of_the_mean_size": 8.7, "mean_absolute_difference_in_changes_between_members_as_percent_of_their_mean_size": 15.7}, "CCSD(T) against ωB97M-V": {"on_each_member's_sign": {"agree": 25, "disagree": 0, "too_close_to_tell": 1}, "on_each_pair's_order": {"agree": 303, "disagree": 3, "too_close_to_tell": 19}, "mean_difference": 0.0123, "mean_absolute_difference_as_percent_of_the_mean_size": 4.6, "mean_absolute_difference_in_changes_between_members_as_percent_of_their_mean_size": 10.3}}}]}